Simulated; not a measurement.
{"formula": "La4IrSe2S", "space_group": "P2/m", "property": "surface energy and work function", "of": {"face": "(1 0 0)", "termination": "half a plane of SeS, with La at 1.71 Å beneath it as cut"}, "method": {"name": "r²SCAN+rVV10 on a slab", "program": "dft", "known_error": "In our r²SCAN tests, work functions were 0.2 eV too low on average and up to 0.7 (37 faces of 16 crystals), and five elements' mean surface energies within 21% of measurement; compounds' are untested."}, "notes": ["The surface stress is rough: in our test on one face of a metal, it went from 0.8 to 1.9 N/m with the mesh and the thickness.", "The cut leaves half of one plane on each side, and a face that ends in a whole plane can have very different values.", "The cut breaks 9.5 La–S (2.95 to 3.05 Å) and 9.5 La–Se (3.09 to 3.16 Å) bonds per nm², for the two new faces together.", "The slab is bare and stoichiometric. A learned potential (PET-OMat) chose its cut and starting positions, from which r²SCAN+rVV10 relaxed it. A reconstruction may have been missed, and no other thickness was tried.", "The values leave out spin–orbit coupling."], "values": {"surface_energy_J_per_m2": 1.16, "work_function_eV": 4.2, "tensile_surface_stress_averaged_over_directions_N_per_m": -0.6, "outer_atoms_move_out_from_slab_middle_A": {"S": -0.21, "Se": -0.1}}, "structure": {"cell": {"a": 7.447, "b": 4.172, "c": 7.538, "beta": 110.12}, "sites": [["La", "2m", 0.2558, 0, 0.7592], ["La", "2n", 0.2266, 0.5, 0.2216], ["Ir", "1a", 0, 0, 0], ["Se", "1f", 0, 0.5, 0.5], ["Se", "1g", 0.5, 0, 0.5], ["S", "1e", 0.5, 0.5, 0]], "relaxed_in": "r²SCAN+rVV10", "starting_structure": "a calculated one from the Alexandria database", "slab": {"atoms": 32, "thickness_A": 14.0, "surface_cell": {"a": 7.54, "b": 8.34, "gamma": 90.0}}}, "ground_state": {"method": "r²SCAN+rVV10", "program": "dft", "energy_above_hull_meV_per_atom": 16, "magnetic_order": "none"}, "notes_on_the_results": {"notes": ["Another cut of this face gives 1.36 J/m², as the mean of its two sides."]}, "run_times": {"this_property": ["The learned potential PET-OMat, first guess at the structure, which DFT may not use (8 atoms): 9 s on 4 vCPUs (AMD EPYC).", "The learned potential PET-OMat, screening and relaxations of candidate slabs, 4 runs (at most 112 atoms): from 22 s (1 face) to 1.8 min (14 faces) on 16 vCPUs, summing to 3.2 min.", "r²SCAN+rVV10 relaxation in a fixed cell, 6 runs (cell with vacuum): from 92 s (16 atoms, 45 k-points, 6 steps) to 3.1 min (32 atoms, 25 k-points, 6 steps) on 16 vCPUs (Intel Xeon), summing to 14 min.", "r²SCAN+rVV10 single point, 11 runs: from 24 s (8 atoms, 1,040 k-points) to 1.9 min (16 atoms, 560 k-points) on 16 vCPUs, summing to 12 min.", "Together these used 7.6 vCPU-hours.", "These runs were for 6 cuts of its faces together."]}}